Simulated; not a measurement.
{"formula": "Hf4AlGe", "space_group": "P4/mcc", "property": "optical response and colour of a metal", "method": {"name": "r²SCAN", "program": "dft", "known_error": "In our tests on 21 metals, its reflectance near 633 nm missed the measured one by 4 percentage points in the median, but by 19 to 28 in copper, TiN and AuAl₂, and in an earlier test by 38 in VN."}, "notes": ["The spectrum is that of independent particles, without local fields or spin–orbit coupling. The free electrons' damping isn't calculated, but taken as 0.1 eV. The transitions between bands are smeared by 0.1 eV, and their lifetimes, which would smooth peaks and dips, are left out.", "A reflectance is a flat surface's at normal incidence, and the colour is that of its mirror reflection in daylight. They and ε are means over polarisations. The film is free-standing and has that mean ε, and the sunlight is AM1.5G. The sphere is far smaller than the wavelength, and a value for a range is a mean over photon energy. The dip is the lowest clear local minimum from 390 to 750 nm, and its place is only rough.", "The lowest plasmon is taken as the first energy at which ε₁ rises through zero with an ε₂ under 2, or under 5 if that zero is sharp. The strongest peak of energy loss can lie far higher. Over 8 eV ε₁ often grazes zero, so the plasmon can be many eV wide, and another zero could have counted. Its energy hasn't been tested against measurement."], "structure": {"cell": {"a": 6.69, "c": 5.283}, "sites": [["Hf", "8m", 0.1558, 0.3489, 0], ["Al", "2a", 0, 0, 0.25], ["Ge", "2c", 0.5, 0.5, 0.25]], "relaxed_in": "r²SCAN", "starting_structure": "a calculated one from the Alexandria database"}, "values": {"unscreened_plasma_energy_of_free_electrons_eV": 3.43, "least_unscreened_plasma_energy_over_polarisations_eV": 2.9, "polarisation_of_plasmon_and_onset": "along c", "lowest_plasmon_eV": 16.9, "interband_onset_eV": null, "reflectance_percent": {"450 nm": 47, "550 nm": 45, "633 nm": 44, "650 nm": 45}, "permittivity_at_633_nm": {"ε1": 4.5, "ε2": 14}, "dip_in_reflectance": {"wavelength_nm": 600, "reflectance_percent": 43}, "interband_ε2": {"0.5 eV": 47, "0.75 eV": 29, "1 eV": 26, "1.25 eV": 24, "1.5 eV": 18, "2 eV": 14, "3 eV": 13, "5 eV": 8.2}, "colour_CIELAB": {"L*": 73, "a*": -2, "b*": -2, "C*": 3}, "sunlight_absorbed_by_an_opaque_piece_percent": 47, "daylight_through_a_10_nm_film_percent": 28, "width_of_hyperbolic_range_eV": 0.0, "absorption_of_a_small_sphere_in_water_um2_per_um3": {"400 to 700 nm": 15, "700 to 1350 nm": 6.3}, "mean_interband_ε2_from_800_to_2500_nm": 27}, "ground_state": {"method": "r²SCAN", "program": "dft", "energy_above_hull_meV_per_atom": 23, "magnetic_order": "none"}, "notes_on_the_results": {"notes": ["The free electrons' plasma energy is 3.43 eV (2.9 across c and 4.3 along c). The plasmon is given for light polarised along c, where the crystal conducts best. That polarisation's ε₁ first rises through zero at 2.00 eV, but with an ε₂ of 9.9 that is too damped to count as a plasmon. The lowest zero that is sharp, or has little loss, is the plasmon at 16.90 eV.", "Up to 8 eV, the mean ε₂ of the transitions between bands has local peaks of 17 at 2.4 eV and 11 at 6.3 eV. For light polarised along c, the ε₂ of the transitions between bands is already over 1 at 0.3 eV, the lowest energy that is looked at, so no onset is given. A clear window, in which it stays under 1 just above the plasmon, is looked for only where the plasmon lies under 5 eV.", "At 633 nm, by axis, ε is 7.2 + 16i across c and −0.93 + 10i along c.", "The absorption of a small sphere of it in water has no strong, clear peak between 0.5 and 5 eV, but rises to 48 μm² per μm³ by 5 eV. The sphere's plasmon needs ε₁ near −3.5 and a small ε₂.", "From 0.76 eV to 1.99 eV, ε₁ is negative for one polarisation and positive for another, and that is the widest of several such stretches. But to count as hyperbolic it has to be larger in size than ε₂ in both, and no such range is 0.05 eV wide. Within that stretch it comes nearest at 1.78 eV, where ε is 5.7 + 16i across c and −4.3 + 11i along c.", "The remaining notes are on the crystal's structure and ground state.", "The crystal lies 23 meV per atom above another structure of this formula, one built by analogy with a form of Hf₄GaGe, in space group I422."]}, "run_times": {"this_property": ["r²SCAN single point with independent-particle optics (12 atoms, 250 k-points, 231 bands, k·p interpolation between the k-points): 3.7 min on 4 vCPUs (AMD EPYC)."]}}